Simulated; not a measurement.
{"formula": "NiRhCuZn", "space_group": "F-43m", "property": "relaxed structure and formation energy", "method": {"name": "r²SCAN", "program": "dft", "known_error": "On magnetic metals in our tests, it missed measured formation enthalpies by 0.08 eV per atom and volumes by 2% on average. Its competing phases and elements may have used any of our builds. Put on one zero, their energies agreed within 0.13 meV per atom in nine of ten, but about one magnetic run in fifty ended in another state."}, "notes": ["A learned potential took the relaxation's first steps, and DFT finished it. No distortion of lower symmetry was looked for, except any that an order of spins or orbitals brings, so the crystal may be unstable against one.", "The hull is built from a list of measured and predicted phases of these elements, in the same method. Most of those were relaxed by a learned potential and then loosely by DFT, which in a few left the potential's cell as it was.", "In our tests the cohesive energies of 22 transition metals missed by 0.4 eV per atom on average, and a compound carries its elements' errors in proportion.", "The states at the Fermi level are averaged over about 0.1 eV.", "Our list of phases has no other structure of this formula, so none was compared.", "r²SCAN can give a metal moments that are too large, or that the real one lacks, and can choose the wrong order."], "values": {"formation_energy_eV_per_atom": -0.116, "energy_above_hull_meV_per_atom": 102, "cohesive_energy_eV_per_atom": 3.98, "band_gap_eV": 0.0, "states_at_fermi_level_per_eV_per_atom": 0.74, "unenhanced_sommerfeld_coefficient_mJ_per_K2_per_mol_of_atoms": 1.75, "density_g_per_cm3": 9.85, "volume_Å3_per_atom": 12.25, "magnetic_order": "ferromagnetic", "kind_of_order_is_decided_in_this_method": true, "net_moment_μB_per_formula_unit": 0.62, "dimensions_of_bonding": 3, "is_polar": false, "nearest_neighbours_Å": {"Ni–Cu": 2.51, "Ni–Zn": 2.51, "Rh–Cu": 2.51}, "neighbours": {"Ni": "4 Cu at 2.51 Å, 4 Zn at 2.51 Å and 6 Rh at 2.90 Å", "Rh": "4 Cu at 2.51 Å, 4 Zn at 2.51 Å and 6 Ni at 2.90 Å", "Cu": "4 Ni at 2.51 Å, 4 Rh at 2.51 Å and 6 Zn at 2.90 Å", "Zn": "4 Ni at 2.51 Å, 4 Rh at 2.51 Å and 6 Cu at 2.90 Å"}, "lowest_mixture_of_other_formulas": [{"formula": "RhZn", "space_group": "Pm-3m", "share_of_atoms": 0.5, "formation_energy_eV_per_atom": -0.436, "structure_is_from": "the Materials Project"}, {"formula": "Cu", "share_of_atoms": 0.25}, {"formula": "Ni", "share_of_atoms": 0.25}], "energy_above_that_mixture_meV_per_atom": 102}, "structure": {"cell": {"a": 5.808}, "sites": [["Ni", "4a", 0, 0, 0], ["Rh", "4b", 0.5, 0.5, 0.5], ["Cu", "4c", 0.25, 0.25, 0.25], ["Zn", "4d", 0.75, 0.75, 0.75]], "relaxed_in": "r²SCAN", "before_relaxation": {"source": "a calculated one from the Alexandria database", "space_group": "F-43m", "cell": {"a": 5.887}, "sites": [["Ni", "4a", 0, 0, 0], ["Rh", "4b", 0.5, 0.5, 0.5], ["Cu", "4c", 0.25, 0.25, 0.25], ["Zn", "4d", 0.75, 0.75, 0.75]]}}, "notes_on_the_results": {"notes": ["The formation energy is relative to ferromagnetic fcc Ni, fcc Rh, fcc Cu and hcp Zn."]}, "run_times": {"relaxation_and_ground_state": ["The learned potential PET-OMat, first guess at the structure, which DFT may not use (4 atoms): 9 s on 4 vCPUs (AMD EPYC).", "r²SCAN single point, 10 runs: from 6 s (4 atoms, 6×6×6 k-mesh, spin-polarised) to 52 s (16 atoms, 256 k-points, spin-polarised, light settings) on 4 vCPUs, summing to 4.4 min.", "r²SCAN single point, 2 runs (spin-polarised): 42 s (8 atoms, 2,048 k-points) and 80 s (16 atoms, 256 k-points, light settings) on 16 vCPUs (Intel Xeon).", "r²SCAN relaxation (4 atoms, 9×9×9 k-mesh, spin-polarised, 4 steps): 14 s on 4 vCPUs (Intel Xeon).", "r²SCAN relaxation (4 atoms, 16×16×16 k-mesh, spin-polarised, 4 steps): 17 s on 16 vCPUs (Intel Xeon).", "r²SCAN single point with band energies (4 atoms, 16×16×16 k-mesh, bands at 145 k-points, spin-polarised): 19 s on 4 vCPUs (AMD EPYC).", "Together these used 58 vCPU-minutes."]}}